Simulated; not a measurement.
{"formula": "Rb2ZrI4Br2", "space_group": "I4/mmm", "property": "spin–orbit splittings at the band edges", "method": {"name": "r²SCAN with spin–orbit coupling", "program": "dft", "known_error": "In our tests on 11 semiconductors with no atom heavier than tellurium, r²SCAN's split-off energies were typically 5% under the measured ones (in Carrier and Wei, arXiv:cond-mat/0403409), while its gaps are usually too narrow, and its spin splittings have had only one test against measurement (Sakano et al., arXiv:1205.3005)."}, "notes": ["The bands, and so the gap, were made self-consistent with spin–orbit coupling, with no atom moved.", "The crystal has an inversion, which with time reversal keeps every level twofold, so no band's spins are split.", "Coordinates of k are in the reciprocal axes of the conventional cell.", "The remaining notes are on the crystal's structure and ground state.", "The gap of a halide in r²SCAN+rVV10 is typically 25 to 35% too narrow, by our tests.", "With spin–orbit coupling a gap in r²SCAN+rVV10 is usually too narrow, so it needn't be nearer the real one than the gap without."], "structure": {"cell": {"a": 8.174, "c": 10.544}, "sites": [["Rb", "4d", 0, 0.5, 0.25], ["Zr", "2a", 0, 0, 0], ["I", "8h", 0.249, 0.249, 0], ["Br", "4e", 0, 0, 0.246]], "relaxed_in": "r²SCAN+rVV10", "starting_structure": "a calculated one, made by putting other elements into a structure from the Materials Project or the Crystallography Open Database and relaxing it with the learned potential PET-OMat"}, "values": {"r²SCAN_gap_without_the_coupling_eV": 2.06, "r²SCAN_gap_with_the_coupling_eV": 1.91, "valence_top_at": "Γ", "conduction_bottom_at": "zone-boundary point k = (0, 0, 1)", "valence_spin_splitting_meV": 0, "valence_spin_splitting_coefficient_α_eV_Å": 0, "conduction_spin_splitting_meV": 0, "conduction_spin_splitting_coefficient_α_eV_Å": 0}, "ground_state": {"method": "r²SCAN+rVV10", "program": "dft", "energy_above_hull_meV_per_atom": 8, "magnetic_order": "none"}, "notes_on_the_results": {"notes": ["Without the coupling, neither edge is a threefold level that lies clear of the other bands, so no split-off energy is given.", "The remaining notes are on the crystal's structure and ground state.", "Another structure of this formula, one from Alexandria in space group C2/m, lies 6 meV per atom below the crystal."]}, "run_times": {"this_property": ["r²SCAN single point, 2 runs (9 atoms): 6 s (3×3×3 k-mesh) and 6 s (5×5×5 k-mesh) on 4 vCPUs (AMD EPYC).", "r²SCAN single point with band energies, 2 runs (9 atoms, 3×3×3 k-mesh): 8 s (bands at 13 k-points) and 12 s (bands at 30 k-points) on 4 vCPUs (AMD EPYC).", "r²SCAN+SOC single point with band energies (9 atoms, 3×3×3 k-mesh, with a search for the band edges over many further k-points): 10 s on 16 vCPUs (AMD EPYC).", "Together these used 4.8 vCPU-minutes."]}}